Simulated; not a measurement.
{"subject": "A step of wet etching: the Si–O bond of Si(OH)F₂–OSiH₃, attacked in water by water, helped by acetic acid, with 3 further water molecules", "context": "The cluster is a free molecule that stands for one site of SiO₂, with no lattice to hold it. The etchant is met in etchants and developers with acetic acid. Clusters and etchants are crossed systematically, so this needn't be a workable etch, and one step's rate isn't a film's etch rate.", "cluster_smiles": "O[Si:1](F)(F)[O:2][SiH3]", "etchant_smiles": "[OH2:3].CC(O)=O", "numbered_atoms": "1 is the centre, 2 leaves it, and 3 or an atom like it attacks. Protons on N, O, S and halogens are free to move, so the names are of the starting forms.", "total_charge": 0, "method": {"search": "A learned potential (OrbMol-v2), with a correction for the solvent that we fitted to DFT, searched at random for the complexes, intermediates and saddles, with protons passing directly or by way of the other molecules. It kept only paths on which the named etchant breaks the named bond, though a water may bind the centre too, and which leave the cluster's other bonds whole. So an attack by another of the molecules, on another bond or on a capping group may be faster. Most of that search ran on a quicker network that we taught to copy the potential, which then refined the lowest. All structures are closed shells, so no path by way of radicals, or of the solid's own electrons and holes, was searched.", "structures_and_vibrations": "B3LYP-D4 in PySCF, in a C-PCM continuum of water with SMD's radii (but at least 2 Å for metals), then converged the lowest candidates, followed each saddle downhill to both its ends by relaxations in short steps, and gave the vibrations, by differences of its forces. Its basis is def2-SVP on H to F, and def2-TZVP on heavier atoms without the main groups' f functions, with diffuse functions on N, chalcogens and halogens. Every structure, vibration and energy here is from DFT or beyond. ", "energies": "Final energies are single points by PySCF, in the def2-TZVPD basis with density fitting, in SMD's continuum of water at 25 °C, with SMD18's radii for Br and I and at least 2 Å for each metal. Elements past Kr have def2's scalar-relativistic core potentials, and there is no other relativity, no spin–orbit coupling and no counterpoise correction. The second continuum is C-PCM, with 1.2 times the van der Waals radii (1.32 Å for H, and at least 2.4 Å for metals) and no surface tensions. The values in a vacuum are on the same structures. There most ions with two or more negative charges don't bind their last electrons, which only the basis holds in. CCSD(T) is a composite estimate of its basis limit in a vacuum, with ωB97M-V's solvation energy added: Hartree–Fock in quadruple zeta, MP2's correlation extrapolated from triple and quadruple zeta (both by PySCF), and Psi4's DLPNO-CCSD(T) less its local MP2 in triple zeta, with its normal cut-offs, but for a tight one on pairs and looser ones on triples. The bases are jun-cc-pV(n+d)Z for H, B to F and Al to Cl, cc-pwCVnZ for the d block, and aug-cc-pwCVnZ less its highest diffuse shell for the heavier p block, with core potentials from Cu on. The d block's outer cores and the heavier p block's d shells are correlated, and other cores are frozen. On 14 small reactions of ours, the local approximation was 0.014 eV (0.6% of their mean size) from canonical CCSD(T) on average, and at most 0.04 eV (3%), and bound every complex a little too weakly.", "charges_and_bond_orders": "Charges, Wiberg's bond orders (both in intrinsic atomic orbitals) and frontier levels are ωB97M-V's in SMD. Atoms are numbered by their lines in that point's own structure, and angles are in degrees.", "free_energies": "A free energy adds to each method's energy the zero-point and thermal terms of a rigid rotor and harmonic oscillator, with Grimme's free-rotor entropy for soft modes, at 1 mol/L. Each state is the lowest arrangement that was found for it, with no symmetry number or entropy of conformers, so values are for one bond. Changes of conformer and of hydrogen bonds, the moves of protons away from an intermediate's centre or within the reactants' and products' complexes, and a metal's uptake of water are all taken to be fast.", "barriers_and_rates": "The barrier is the largest rise in free energy along the path, from the separate reactants, their complex, or any intermediate that is reached before that rise's top. B3LYP-D4, with estimated thermal terms, judges which minima off the path are so reached. But where such a minimum seemed deep enough to raise the barrier, and its way in lay within about 30 kJ/mol of that top, ωB97M-V at 25 °C settles it for all methods. Every method's barrier is along the path that is lowest by ωB97M-V, which needn't be its own lowest. Rates are Eyring's, with no tunnelling or recrossing. The continuum is that of pure water at 25 °C at every temperature, which is a rough stand-in for a hot or concentrated bath, and its own entropy is counted in the energy. Bringing molecules together costs a gas's entropy here, so a barrier from the separate reactants probably grows too fast with temperature, by roughly 15 kJ/mol in 100 K, and these rates give no reliable activation energy."}, "known_errors": "These calculations missed their check against measurements, in every method. On 31 measured rates of molecules in water, ωB97M-V's barriers are 13 kJ/mol (17%) off on average, which is over a hundredfold in rate. It orders 49 of 53 clearly different pairs of molecules' rates rightly, but its differences are about as far off as the measured ones are large. Against 19 etch rates of Si, Ge and their compounds, each taken as one site's barrier, it's 27 kJ/mol (30%) off, and orders only 16 of 21 clear pairs rightly, so it doesn't predict selectivities. Its 22 activation energies are 30 kJ/mol (51%) too low on average. No molecule tested an oxidation, fluoride's attack on Si, or any bond of Si or Ge but Si–O, and nothing tested HfO₂, ZrO₂, a low-k film or any III–V compound but AlN. For Si–O bonds, ωB97M-V's barriers are 13 kJ/mol (19%) too high on average for four methylsiloxanes with H₃O⁺ and OH⁻, but 30 (30%) too low against six etch rates of silica. Water's own path also runs in such a bath, so a barrier above water's doesn't mean that this etchant slows the step. In our own tests, three new searches in place of the one, with an earlier and less thorough way of following them up, moved 102 barriers by 4 kJ/mol (6%) on average, 13 of them by over 10, and by at most 26. Converging and vibrating the structures again in a triple-zeta basis on every atom moved 21 smaller cases' barriers by 1.2 kJ/mol (1.4%) on average, and by at most 4. The forces leave out the grid's response. Adding it, on a finer grid, moved 34 structures' free energies by 0.3 kJ/mol on average (0.4% of a typical barrier), and by at most 3.", "separate_reactants": {"about": "The zero of every level is the cluster alone at 1 mol/L, and the etchant together with its waters at 1 mol/L, each in the continuum. The etchant's waters are arranged as in a further search, for forms with fewer hydrogen bonds, whose softer vibrations lower the free energy. ", "cluster": {"centre": "Si2", "centre's_charge": 2.09, "centre's_neighbours": [{"atoms": "Si2–O5", "group": "O(Si), which leaves", "length_ang": 1.585, "bond_order": 0.78, "charge": -1.02, "hydrogen_bonds_accepted": 0}, {"atoms": "Si2–O1", "group": "OH", "length_ang": 1.609, "bond_order": 0.79, "charge": -0.91, "hydrogen_bonds_accepted": 0, "angle_from_the_leaving_atom": 111}, {"atoms": "Si2–F3", "group": "F", "length_ang": 1.598, "bond_order": 0.64, "charge": -0.58, "hydrogen_bonds_accepted": 0, "angle_from_the_leaving_atom": 110}, {"atoms": "Si2–F4", "group": "F", "length_ang": 1.598, "bond_order": 0.64, "charge": -0.58, "hydrogen_bonds_accepted": 0, "angle_from_the_leaving_atom": 110}], "highest_filled_eV": -11.554, "lowest_empty_eV": 0.622, "imaginary_modes_counted_as_real_per_cm": ["61i"]}, "etchant_with_its_waters": {"molecules": "C₂H₄O₂ + 4 H₂O", "highest_filled_eV": -10.804, "imaginary_modes_counted_as_real_per_cm": ["11i"]}}, "mechanism": "associative: the centre takes a new group, and the bond breaks afterwards", "lowest_path_found": [{"point": "the reactants' complex", "molecules": "Si₂H₄O₂F₂ + C₂H₄O₂ + 4 H₂O", "free_energy_at_25_C_kJ_per_mol": {"ωB97M-V": 20.2, "PBE0-D3(BJ)": 16.3, "r²SCAN-D4": 13.5, "LC-ωPBE-D3(BJ)": 21.2, "ωB97M-V in C-PCM": 21.8}, "energy_without_thermal_terms_by_ωB97M-V_kJ_per_mol": -48.6, "centre": "Si2", "centre's_charge": 2.06, "centre's_neighbours": [{"atoms": "Si2–O5", "group": "O(Si), which leaves", "length_ang": 1.593, "bond_order": 0.78, "charge": -1.01, "hydrogen_bonds_accepted": 0}, {"atoms": "Si2–O1", "group": "OH", "length_ang": 1.604, "bond_order": 0.81, "charge": -0.91, "hydrogen_bonds_accepted": 1, "angle_from_the_leaving_atom": 116}, {"atoms": "Si2–F3", "group": "F", "length_ang": 1.599, "bond_order": 0.64, "charge": -0.57, "hydrogen_bonds_accepted": 0, "angle_from_the_leaving_atom": 108}, {"atoms": "Si2–F4", "group": "F", "length_ang": 1.597, "bond_order": 0.64, "charge": -0.58, "hydrogen_bonds_accepted": 0, "angle_from_the_leaving_atom": 109}]}, {"point": "saddle 1", "what": "Between the two ends of its descents, Si2–O13 forms.", "unstable_mode_per_cm": "165i", "that_mode_mostly_changes": ["Si2–O13"], "free_energy_at_25_C_kJ_per_mol": {"ωB97M-V": 36.7, "PBE0-D3(BJ)": 41.6, "r²SCAN-D4": 34.3, "LC-ωPBE-D3(BJ)": 43.1, "ωB97M-V in C-PCM": 37.5}, "energy_without_thermal_terms_by_ωB97M-V_kJ_per_mol": -39.8, "centre": "Si2", "centre's_charge": 2.0, "centre's_neighbours": [{"atoms": "Si2–O5", "group": "O(Si), which leaves", "length_ang": 1.616, "bond_order": 0.74, "charge": -1.02, "hydrogen_bonds_accepted": 0}, {"atoms": "Si2–O1", "group": "OH", "length_ang": 1.626, "bond_order": 0.76, "charge": -0.89, "hydrogen_bonds_accepted": 1, "angle_from_the_leaving_atom": 120}, {"atoms": "Si2–F3", "group": "F", "length_ang": 1.611, "bond_order": 0.62, "charge": -0.58, "hydrogen_bonds_accepted": 0, "angle_from_the_leaving_atom": 117}, {"atoms": "Si2–F4", "group": "F", "length_ang": 1.639, "bond_order": 0.58, "charge": -0.61, "hydrogen_bonds_accepted": 0, "angle_from_the_leaving_atom": 98}, {"atoms": "Si2–O13", "group": "OH₂", "length_ang": 2.274, "bond_order": 0.22, "charge": -0.74, "hydrogen_bonds_accepted": 0, "angle_from_the_leaving_atom": 83}]}, {"point": "intermediate 1", "what": "an adduct", "molecules": "Si₂H₆O₃F₂ + C₂H₄O₂ + 3 H₂O", "free_energy_at_25_C_kJ_per_mol": {"ωB97M-V": 23.0, "PBE0-D3(BJ)": 22.8, "r²SCAN-D4": 17.7, "LC-ωPBE-D3(BJ)": 23.0, "ωB97M-V in C-PCM": 24.5}, "energy_without_thermal_terms_by_ωB97M-V_kJ_per_mol": -53.0, "centre": "Si2", "centre's_charge": 1.98, "centre's_neighbours": [{"atoms": "Si2–O5", "group": "O(Si), which leaves", "length_ang": 1.643, "bond_order": 0.7, "charge": -1.03, "hydrogen_bonds_accepted": 0}, {"atoms": "Si2–O1", "group": "OH₂", "length_ang": 1.851, "bond_order": 0.43, "charge": -0.72, "hydrogen_bonds_accepted": 0, "angle_from_the_leaving_atom": 87}, {"atoms": "Si2–F3", "group": "F", "length_ang": 1.694, "bond_order": 0.53, "charge": -0.63, "hydrogen_bonds_accepted": 0, "angle_from_the_leaving_atom": 94}, {"atoms": "Si2–F4", "group": "F", "length_ang": 1.63, "bond_order": 0.6, "charge": -0.6, "hydrogen_bonds_accepted": 0, "angle_from_the_leaving_atom": 120}, {"atoms": "Si2–O13", "group": "OH", "length_ang": 1.665, "bond_order": 0.7, "charge": -0.88, "hydrogen_bonds_accepted": 1, "angle_from_the_leaving_atom": 122}]}, {"point": "saddle 2", "what": "Between the two ends of its descents, H24 moves from O10 to O7 and H26 moves from O12 to O11.", "unstable_mode_per_cm": "741i", "that_mode_mostly_changes": ["O10–H24", "O7–H24"], "free_energy_at_25_C_kJ_per_mol": {"ωB97M-V": 39.3, "PBE0-D3(BJ)": 33.2, "r²SCAN-D4": 22.4, "LC-ωPBE-D3(BJ)": 34.6, "ωB97M-V in C-PCM": 49.6}, "energy_without_thermal_terms_by_ωB97M-V_kJ_per_mol": -28.3, "centre": "Si2", "centre's_charge": 1.97, "centre's_neighbours": [{"atoms": "Si2–O5", "group": "O(Si), which leaves", "length_ang": 1.671, "bond_order": 0.66, "charge": -1.01, "hydrogen_bonds_accepted": 1}, {"atoms": "Si2–O1", "group": "OH", "length_ang": 1.661, "bond_order": 0.74, "charge": -0.91, "hydrogen_bonds_accepted": 0, "angle_from_the_leaving_atom": 122}, {"atoms": "Si2–F3", "group": "F", "length_ang": 1.698, "bond_order": 0.51, "charge": -0.65, "hydrogen_bonds_accepted": 0, "angle_from_the_leaving_atom": 91}, {"atoms": "Si2–F4", "group": "F", "length_ang": 1.697, "bond_order": 0.49, "charge": -0.64, "hydrogen_bonds_accepted": 0, "angle_from_the_leaving_atom": 92}, {"atoms": "Si2–O12", "group": "OH₂", "length_ang": 1.732, "bond_order": 0.56, "charge": -0.74, "hydrogen_bonds_accepted": 0, "angle_from_the_leaving_atom": 116}], "other_changing_bonds": [{"atoms": "O7–H24", "length_ang": 1.195, "bond_order": 0.42}, {"atoms": "O10–H24", "length_ang": 1.222, "bond_order": 0.41}, {"atoms": "O11–H26", "length_ang": 1.33, "bond_order": 0.31}, {"atoms": "O12–H26", "length_ang": 1.105, "bond_order": 0.51}]}, {"point": "intermediate 2", "what": "an adduct", "molecules": "Si₂H₅O₃F₂⁻ + C₂H₄O₂ + H₃O⁺ + 2 H₂O", "free_energy_at_25_C_kJ_per_mol": {"ωB97M-V": 33.0, "PBE0-D3(BJ)": 32.5, "r²SCAN-D4": 23.6, "LC-ωPBE-D3(BJ)": 32.1, "ωB97M-V in C-PCM": 45.7}, "energy_without_thermal_terms_by_ωB97M-V_kJ_per_mol": -50.3, "centre": "Si2", "centre's_charge": 1.94, "centre's_neighbours": [{"atoms": "Si2–O5", "group": "O(Si), which leaves", "length_ang": 1.687, "bond_order": 0.63, "charge": -1.01, "hydrogen_bonds_accepted": 1}, {"atoms": "Si2–O1", "group": "OH", "length_ang": 1.672, "bond_order": 0.72, "charge": -0.92, "hydrogen_bonds_accepted": 0, "angle_from_the_leaving_atom": 120}, {"atoms": "Si2–F3", "group": "F", "length_ang": 1.717, "bond_order": 0.49, "charge": -0.66, "hydrogen_bonds_accepted": 0, "angle_from_the_leaving_atom": 90}, {"atoms": "Si2–F4", "group": "F", "length_ang": 1.711, "bond_order": 0.48, "charge": -0.65, "hydrogen_bonds_accepted": 0, "angle_from_the_leaving_atom": 91}, {"atoms": "Si2–O12", "group": "OH", "length_ang": 1.684, "bond_order": 0.66, "charge": -0.86, "hydrogen_bonds_accepted": 1, "angle_from_the_leaving_atom": 117}]}, {"point": "saddle 3", "what": "Between the two ends of its descents, H20 moves from O7 to O5.", "unstable_mode_per_cm": "235i", "that_mode_mostly_changes": ["O7–H20", "O5–H20"], "free_energy_at_25_C_kJ_per_mol": {"ωB97M-V": 45.9, "PBE0-D3(BJ)": 44.5, "r²SCAN-D4": 37.2, "LC-ωPBE-D3(BJ)": 44.6, "ωB97M-V in C-PCM": 45.7}, "energy_without_thermal_terms_by_ωB97M-V_kJ_per_mol": -26.3, "centre": "Si2", "centre's_charge": 1.97, "centre's_neighbours": [{"atoms": "Si2–O5", "group": "OH(Si), which leaves", "length_ang": 1.859, "bond_order": 0.42, "charge": -0.89, "hydrogen_bonds_accepted": 0}, {"atoms": "Si2–O1", "group": "OH", "length_ang": 1.657, "bond_order": 0.72, "charge": -0.9, "hydrogen_bonds_accepted": 0, "angle_from_the_leaving_atom": 86}, {"atoms": "Si2–F3", "group": "F", "length_ang": 1.684, "bond_order": 0.53, "charge": -0.64, "hydrogen_bonds_accepted": 0, "angle_from_the_leaving_atom": 177}, {"atoms": "Si2–F4", "group": "F", "length_ang": 1.637, "bond_order": 0.59, "charge": -0.6, "hydrogen_bonds_accepted": 0, "angle_from_the_leaving_atom": 87}, {"atoms": "Si2–O13", "group": "OH", "length_ang": 1.659, "bond_order": 0.7, "charge": -0.89, "hydrogen_bonds_accepted": 1, "angle_from_the_leaving_atom": 90}], "other_changing_bonds": [{"atoms": "O5–H20", "length_ang": 1.14, "bond_order": 0.48}, {"atoms": "O7–H20", "length_ang": 1.286, "bond_order": 0.35}]}, {"point": "intermediate 3", "what": "an adduct", "molecules": "Si₂H₆O₃F₂ + C₂H₄O₂ + 3 H₂O", "free_energy_at_25_C_kJ_per_mol": {"ωB97M-V": 45.8, "PBE0-D3(BJ)": 46.0, "r²SCAN-D4": 39.4, "LC-ωPBE-D3(BJ)": 45.6, "ωB97M-V in C-PCM": 44.5}, "energy_without_thermal_terms_by_ωB97M-V_kJ_per_mol": -28.1, "centre": "Si2", "centre's_charge": 1.97, "centre's_neighbours": [{"atoms": "Si2–O5", "group": "OH(Si), which leaves", "length_ang": 1.886, "bond_order": 0.39, "charge": -0.87, "hydrogen_bonds_accepted": 0}, {"atoms": "Si2–O1", "group": "OH", "length_ang": 1.654, "bond_order": 0.72, "charge": -0.9, "hydrogen_bonds_accepted": 0, "angle_from_the_leaving_atom": 85}, {"atoms": "Si2–F3", "group": "F", "length_ang": 1.678, "bond_order": 0.54, "charge": -0.64, "hydrogen_bonds_accepted": 0, "angle_from_the_leaving_atom": 177}, {"atoms": "Si2–F4", "group": "F", "length_ang": 1.633, "bond_order": 0.59, "charge": -0.6, "hydrogen_bonds_accepted": 0, "angle_from_the_leaving_atom": 86}, {"atoms": "Si2–O13", "group": "OH", "length_ang": 1.655, "bond_order": 0.71, "charge": -0.89, "hydrogen_bonds_accepted": 1, "angle_from_the_leaving_atom": 90}]}, {"point": "saddle 4", "what": "Between the two ends of its descents, Si2–O5 breaks.", "unstable_mode_per_cm": "131i", "that_mode_mostly_changes": ["Si2–O5"], "free_energy_at_25_C_kJ_per_mol": {"ωB97M-V": 42.0, "PBE0-D3(BJ)": 45.3, "r²SCAN-D4": 38.0, "LC-ωPBE-D3(BJ)": 46.1, "ωB97M-V in C-PCM": 42.0}, "energy_without_thermal_terms_by_ωB97M-V_kJ_per_mol": -24.1, "note": "By ωB97M-V, with the thermal terms, it lies under a neighbouring minimum, and so is no barrier from that side.", "centre": "Si2", "centre's_charge": 1.99, "centre's_neighbours": [{"atoms": "Si2–O5", "group": "OH(Si), which leaves", "length_ang": 2.218, "bond_order": 0.23, "charge": -0.86, "hydrogen_bonds_accepted": 0}, {"atoms": "Si2–O1", "group": "OH", "length_ang": 1.617, "bond_order": 0.8, "charge": -0.93, "hydrogen_bonds_accepted": 0, "angle_from_the_leaving_atom": 86}, {"atoms": "Si2–F3", "group": "F", "length_ang": 1.621, "bond_order": 0.6, "charge": -0.58, "hydrogen_bonds_accepted": 0, "angle_from_the_leaving_atom": 79}, {"atoms": "Si2–F4", "group": "F", "length_ang": 1.645, "bond_order": 0.57, "charge": -0.62, "hydrogen_bonds_accepted": 0, "angle_from_the_leaving_atom": 175}, {"atoms": "Si2–O12", "group": "OH", "length_ang": 1.633, "bond_order": 0.75, "charge": -0.9, "hydrogen_bonds_accepted": 1, "angle_from_the_leaving_atom": 82}], "other_imaginary_modes_counted_as_real_per_cm": ["31i", "11i"]}, {"point": "the products' complex", "molecules": "SiH₂O₂F₂ + C₂H₄O₂ + SiH₄O + 3 H₂O", "free_energy_at_25_C_kJ_per_mol": {"ωB97M-V": 29.3, "PBE0-D3(BJ)": 20.7, "r²SCAN-D4": 19.3, "LC-ωPBE-D3(BJ)": 29.2, "ωB97M-V in C-PCM": 30.0}, "energy_without_thermal_terms_by_ωB97M-V_kJ_per_mol": -36.7, "centre": "Si2", "centre's_charge": 2.06, "centre's_neighbours": [{"atoms": "Si2–O5", "group": "OH(Si), which leaves", "length_ang": 3.641, "bond_order": 0, "charge": -0.89, "hydrogen_bonds_accepted": 1}, {"atoms": "Si2–O1", "group": "OH", "length_ang": 1.606, "bond_order": 0.79, "charge": -0.91, "hydrogen_bonds_accepted": 1}, {"atoms": "Si2–F3", "group": "F", "length_ang": 1.602, "bond_order": 0.63, "charge": -0.58, "hydrogen_bonds_accepted": 0}, {"atoms": "Si2–F4", "group": "F", "length_ang": 1.602, "bond_order": 0.63, "charge": -0.58, "hydrogen_bonds_accepted": 0}, {"atoms": "Si2–O13", "group": "OH", "length_ang": 1.601, "bond_order": 0.83, "charge": -0.93, "hydrogen_bonds_accepted": 0}], "imaginary_modes_counted_as_real_per_cm": ["8i"]}], "barrier": {"at_25_C_kJ_per_mol": {"ωB97M-V": 45.9, "PBE0-D3(BJ)": 46.0, "r²SCAN-D4": 39.4, "LC-ωPBE-D3(BJ)": 46.1, "ωB97M-V in C-PCM": 49.6}, "range_over_the_methods_kJ_per_mol": 10.2, "that_range_as_percent_of_ωB97M-V's_barrier": 22, "by_ωB97M-V_it_runs": "from the separate reactants to saddle 3", "its_parts_by_ωB97M-V_kJ_per_mol": {"energy_in_a_vacuum": 8.7, "the_continuum": -35.0, "zero_point_energy": 8.1, "thermal_enthalpy": -6.7, "minus_T_times_entropy": 70.9}, "the_same_rise_by_the_structures'_B3LYP-D4_kJ_per_mol": 42.0}, "rates": [{"celsius": 25, "barrier_by_ωB97M-V_kJ_per_mol": 45.9, "log10_of_the_rate_per_second_with_1_mol_per_L_of_etchant": {"ωB97M-V": 4.7, "PBE0-D3(BJ)": 4.7, "r²SCAN-D4": 5.9, "LC-ωPBE-D3(BJ)": 4.7, "ωB97M-V in C-PCM": 4.1}, "log10_of_the_dilute_rate_constant_from_the_separate_reactants_by_ωB97M-V_L_per_mol_s": 4.7}, {"celsius": 80, "barrier_by_ωB97M-V_kJ_per_mol": 58.6, "log10_of_the_rate_per_second_with_1_mol_per_L_of_etchant": {"ωB97M-V": 4.2, "PBE0-D3(BJ)": 4.3, "r²SCAN-D4": 5.3, "LC-ωPBE-D3(BJ)": 4.3, "ωB97M-V in C-PCM": 3.6}}], "net_reaction": {"about": "That bond's reaction with the neutral reagent, between separate molecules in the continuum with no explicit water, each at 1 mol/L but for water, which is pure. Against eight measured equilibria, ωB97M-V's net reactions are 28 kJ/mol (109%) too favourable for the four in which HF replaces a borate's OH, and 6 (47%) off on average for the rest.", "smiles": "O + O[Si](F)(F)O[SiH3] >> O[SiH3] + O[Si](O)(F)F", "free_energy_at_25_C_kJ_per_mol": {"ωB97M-V": 1.2, "PBE0-D3(BJ)": 1.5, "r²SCAN-D4": 0.1, "LC-ωPBE-D3(BJ)": 3.1, "CCSD(T)": 3.9, "ωB97M-V in C-PCM": 1.9}, "energy_without_thermal_terms_by_ωB97M-V_kJ_per_mol": 16.8}, "other_saddles_or_held_points": {"about": "These are the structures' own B3LYP-D4 energies, with no thermal terms, above the reactants' complex. None is on the paths above.", "list": [{"between": ["the products' complex", "intermediate 2"], "is_a_saddle": true, "energy_kJ_per_mol": 42.2, "changing_bonds_ang": ["Si–O 2.47"]}, {"between": ["intermediate 3", "intermediate 1"], "is_a_saddle": true, "energy_kJ_per_mol": 47.8, "changing_bonds_ang": ["O–H 1.28", "O–H 1.14", "O–H 1.07", "O–H 1.39"]}]}, "starts_in_the_search": 8678, "series": ["Si–OSiH₃, with OH or F on the centre, in which what changes is the number of F groups on the centre", "Si(OH)F₂–OSiH₃ with each etchant"], "structures_ang": {"the separate cluster": ["O -1.799 0.250 1.042", "Si -0.204 0.268 1.256", "F 0.288 1.692 1.790", "F 0.234 -0.749 2.408", "O 0.548 -0.094 -0.092", "Si 0.784 -0.392 -1.704", "H -2.414 0.453 1.764", "H -0.520 -0.711 -2.328", "H 1.712 -1.537 -1.819", "H 1.371 0.819 -2.318"], "the reactants' complex": ["O -0.141 1.816 0.751", "Si -0.986 1.548 -0.586", "F -1.801 0.175 -0.501", "F -2.117 2.674 -0.635", "O -0.167 1.560 -1.952", "Si 1.229 1.614 -2.845", "O -1.608 2.073 3.127", "C 0.220 -2.438 -2.590", "C 0.563 -1.978 -1.203", "O -0.147 -2.544 -0.254", "O 1.419 -1.116 -0.987", "O 1.893 0.289 1.242", "O 0.158 -1.708 2.169", "O -2.218 -0.605 2.938", "H 0.690 1.277 0.965", "H 1.271 0.434 -3.730", "H 2.398 1.649 -1.942", "H 1.181 2.852 -3.657", "H -1.008 2.097 2.351", "H -1.045 2.278 3.889", "H -0.093 -3.490 -2.594", "H 1.068 -2.277 -3.267", "H -0.629 -1.828 -2.943", "H -2.869 -0.669 2.222", "H 0.802 -0.972 2.136", "H -2.048 0.364 3.041", "H -0.702 -1.298 2.446", "H 0.034 -2.170 0.685", "H 1.869 -0.281 0.429", "H 2.782 0.673 1.295"], "saddle 1": ["O 0.102 -1.480 -0.529", "Si 0.446 -1.675 1.049", "F -0.462 -2.708 1.887", "F 1.733 -2.672 0.858", "O 1.187 -0.501 1.877", "Si 1.063 0.765 2.927", "O -2.166 -0.682 -1.597", "C 3.251 1.602 -2.604", "C 2.114 1.014 -1.822", "O 1.928 -0.276 -2.050", "O 1.421 1.659 -1.038", "O -3.648 -1.743 0.547", "O -1.395 -0.406 1.461", "O -1.247 1.621 -0.367", "H -0.792 -1.183 -0.885", "H 0.297 0.359 4.129", "H 0.409 1.922 2.277", "H 2.443 1.132 3.317", "H -2.828 -1.046 -0.971", "H -2.053 0.252 -1.320", "H 4.188 1.106 -2.305", "H 3.103 1.404 -3.676", "H 3.325 2.681 -2.423", "H 1.203 -0.666 -1.476", "H -4.540 -1.459 0.803", "H -3.654 -2.710 0.629", "H -1.406 0.396 0.884", "H -2.227 -0.886 1.245", "H -1.503 2.543 -0.219", "H -0.291 1.635 -0.606"], "intermediate 1": ["O -0.460 -1.560 -0.255", "Si -0.318 -1.666 1.587", "F -0.197 -1.831 3.269", "F -0.649 -3.254 1.428", "O 1.225 -1.129 1.418", "Si 2.444 -0.603 2.396", "O -2.760 -1.625 -1.445", "C 3.035 1.534 -1.432", "C 1.619 1.164 -1.102", "O 1.071 0.151 -1.549", "O 1.020 1.994 -0.281", "O -1.480 1.623 0.131", "O -1.618 -0.629 1.693", "O -2.732 1.001 -2.283", "H -1.378 -1.613 -0.688", "H 2.965 -1.712 3.231", "H 1.973 0.497 3.272", "H 3.522 -0.105 1.513", "H -3.494 -1.742 -0.821", "H -2.848 -0.700 -1.779", "H 3.651 1.366 -0.533", "H 3.415 0.913 -2.252", "H 3.104 2.601 -1.687", "H 0.063 -0.841 -0.716", "H 0.026 1.766 -0.125", "H -1.932 1.430 -0.721", "H -1.906 -0.433 2.597", "H -1.610 0.818 0.685", "H -3.569 1.453 -2.474", "H -2.185 1.136 -3.074"], "saddle 2": ["O -0.954 -3.323 -1.391", "Si -0.478 -1.810 -0.898", "F -1.368 -1.053 -2.130", "F 0.310 -2.503 0.435", "O 0.940 -1.112 -1.442", "Si 2.503 -1.243 -0.896", "O -0.629 2.245 -0.437", "C 1.468 0.793 3.538", "C 0.543 0.767 2.353", "O 0.745 1.637 1.441", "O -0.354 -0.120 2.303", "O -1.399 -0.888 0.243", "O 0.567 1.366 -2.614", "O -3.075 1.031 -0.461", "H -1.501 -3.322 -2.190", "H 2.641 -0.718 0.481", "H 3.325 -0.422 -1.816", "H 2.965 -2.650 -0.949", "H -1.548 1.878 -0.438", "H -0.194 1.936 -1.292", "H 1.782 1.820 3.769", "H 2.368 0.213 3.270", "H 1.001 0.320 4.411", "H -0.006 1.840 0.499", "H -2.077 -0.232 -0.089", "H -0.935 -0.502 1.169", "H 0.651 0.417 -2.364", "H -0.006 1.376 -3.396", "H -3.544 0.992 -1.310", "H -3.743 1.265 0.203"], "intermediate 2": ["O -0.966 -3.285 -1.559", "Si -0.498 -1.809 -0.930", "F -1.360 -0.973 -2.157", "F 0.348 -2.644 0.301", "O 0.933 -1.078 -1.444", "Si 2.486 -1.262 -0.894", "O -0.720 2.231 -0.564", "C 1.473 0.879 3.630", "C 0.632 0.721 2.400", "O 0.708 1.501 1.445", "O -0.163 -0.321 2.420", "O -1.375 -1.011 0.266", "O 0.531 1.362 -2.584", "O -3.077 1.087 -0.459", "H -1.521 -3.205 -2.348", "H 2.623 -0.863 0.526", "H 3.318 -0.359 -1.725", "H 2.961 -2.654 -1.073", "H -1.649 1.836 -0.549", "H -0.235 1.901 -1.426", "H 1.906 1.885 3.676", "H 2.287 0.136 3.584", "H 0.881 0.666 4.531", "H -0.210 1.856 0.233", "H -2.029 -0.354 -0.050", "H -0.647 -0.505 1.537", "H 0.646 0.416 -2.318", "H -0.014 1.346 -3.387", "H -3.579 1.060 -1.290", "H -3.688 1.441 0.207"], "saddle 3": ["O -0.686 -1.552 -3.204", "Si 0.270 -0.726 -2.132", "F 1.122 0.085 -3.338", "F 1.656 -1.390 -1.569", "O -0.609 -1.690 -0.807", "Si -1.960 -2.678 -0.925", "O 0.345 -1.210 1.370", "C 3.360 2.885 1.069", "C 2.295 1.922 0.632", "O 1.650 2.306 -0.452", "O 2.051 0.873 1.227", "O -1.842 -0.375 2.726", "O -0.172 0.699 -1.405", "O -2.272 0.831 0.243", "H -0.557 -1.329 -4.137", "H -2.300 -3.016 0.477", "H -3.085 -1.956 -1.554", "H -1.642 -3.912 -1.673", "H -0.403 -0.919 1.951", "H -0.171 -1.485 0.226", "H 3.842 2.537 1.990", "H 2.913 3.879 1.227", "H 4.108 2.986 0.267", "H 0.935 -0.419 1.264", "H -2.465 -1.068 2.998", "H -1.725 0.188 3.509", "H 0.951 1.641 -0.762", "H -0.921 0.687 -0.747", "H -2.164 0.450 1.143", "H -2.522 1.756 0.387"], "intermediate 3": ["O -0.681 -1.546 -3.196", "Si 0.284 -0.717 -2.139", "F 1.133 0.093 -3.339", "F 1.657 -1.395 -1.570", "O -0.611 -1.704 -0.804", "Si -1.979 -2.680 -0.930", "O 0.363 -1.231 1.408", "C 3.371 2.906 1.058", "C 2.311 1.936 0.624", "O 1.652 2.323 -0.452", "O 2.081 0.881 1.212", "O -1.866 -0.377 2.738", "O -0.163 0.692 -1.396", "O -2.258 0.811 0.246", "H -0.565 -1.328 -4.132", "H -2.322 -3.019 0.470", "H -3.087 -1.934 -1.559", "H -1.665 -3.909 -1.686", "H -0.384 -0.932 1.981", "H -0.197 -1.523 0.180", "H 3.859 2.559 1.976", "H 2.919 3.897 1.218", "H 4.115 3.012 0.253", "H 0.946 -0.441 1.293", "H -2.501 -1.068 2.989", "H -1.781 0.190 3.521", "H 0.959 1.653 -0.758", "H -0.914 0.678 -0.739", "H -2.154 0.436 1.150", "H -2.522 1.733 0.382"], "saddle 4": ["O -1.342 1.714 -1.724", "Si 0.049 2.187 -1.049", "F 1.332 2.320 -2.031", "F -0.279 3.797 -0.992", "O 0.677 0.065 -1.206", "Si 2.082 -0.526 -1.890", "O 1.710 -0.170 1.658", "C -1.737 -3.483 1.307", "C -0.789 -2.355 1.040", "O 0.142 -2.195 1.946", "O -0.882 -1.623 0.047", "O 0.395 1.921 0.524", "O 0.188 3.867 2.336", "O -2.285 -0.775 -2.178", "H -1.575 0.767 -1.908", "H 3.260 0.161 -1.318", "H 2.036 -0.313 -3.353", "H 2.142 -1.975 -1.586", "H 1.246 0.602 1.245", "H 1.982 0.130 2.539", "H -2.406 -3.636 0.452", "H -2.330 -3.241 2.204", "H -1.173 -4.402 1.524", "H -1.914 -1.275 -1.420", "H 0.142 -0.559 -0.638", "H -1.922 -1.209 -2.965", "H 0.868 4.550 2.219", "H 0.742 -1.379 1.773", "H -0.652 4.350 2.285", "H 0.294 2.686 1.157"], "the products' complex": ["O -0.145 0.883 -1.521", "Si 0.418 -0.064 -2.689", "F 2.015 0.039 -2.613", "F 0.076 0.527 -4.139", "O -0.690 -2.630 -0.356", "Si -2.212 -3.176 0.028", "O 0.529 -1.048 1.390", "C 3.184 3.041 1.278", "C 2.281 2.036 0.628", "O 1.317 2.579 -0.097", "O 2.416 0.820 0.744", "O -1.925 0.035 1.987", "O -0.080 -1.586 -2.683", "O -2.484 0.817 -0.526", "H -1.107 0.828 -1.157", "H -2.278 -3.525 1.467", "H -3.239 -2.149 -0.278", "H -2.454 -4.373 -0.809", "H 0.981 -1.528 2.101", "H -0.207 -2.046 0.298", "H 3.683 3.637 0.498", "H 3.932 2.539 1.902", "H 2.583 3.735 1.886", "H 1.179 -0.380 1.063", "H -1.850 0.776 2.608", "H -1.006 -0.307 1.874", "H 0.772 1.888 -0.577", "H -0.305 -2.028 -1.810", "H -2.341 0.535 0.419", "H -3.044 0.127 -0.916"]}, "run_times": ["search by a learned potential (OrbMol-v2) plus a model of solvation (30 atoms): 739 s on 32 vCPUs (AMD EPYC).", "convergence of saddles, with the descents to their ends, by B3LYP-D4 in C-PCM water, in PySCF, 6 runs (30 atoms): 523 to 1,314 s each on 16 vCPUs (AMD EPYC, Intel Xeon).", "relaxation of the lowest candidates by B3LYP-D4 in C-PCM water, in PySCF, 5 runs (30 atoms): 483 to 975 s each on 16 vCPUs (AMD EPYC).", "vibrations by B3LYP-D4 in C-PCM water, in PySCF, 9 runs (30 atoms): 593 to 1,113 s each on 32 vCPUs (AMD EPYC, Intel Xeon).", "def2-TZVPD single points in PySCF, in four functionals in SMD water, and in ωB97M-V also in C-PCM and a vacuum, 11 runs (30 atoms): 592 to 996 s each on 8 vCPUs (AMD EPYC, Intel Xeon).", "search by a learned potential (OrbMol-v2) plus a model of solvation, 4 runs (3 to 10 atoms): 10 to 237 s each on 4 vCPUs (AMD EPYC, Intel Xeon).", "relaxation of the lowest candidates by B3LYP-D4 in C-PCM water, in PySCF, 5 runs (3 to 20 atoms): 17 to 294 s each on 4 vCPUs (AMD EPYC, Intel Xeon).", "vibrations by B3LYP-D4 in C-PCM water, in PySCF, 4 runs (3 to 10 atoms): 7 to 150 s each on 4 vCPUs (AMD EPYC, Intel Xeon).", "search by a learned potential (OrbMol-v2) plus a model of solvation (20 atoms): 767 s on 16 vCPUs (AMD EPYC).", "vibrations by B3LYP-D4 in C-PCM water, in PySCF (20 atoms): 231 s on 16 vCPUs (AMD EPYC).", "def2-TZVPD single points in PySCF, in four functionals in SMD water, and in ωB97M-V also in C-PCM and a vacuum, 5 runs (3 to 20 atoms): 18 to 510 s each on 4 vCPUs (AMD EPYC, Intel Xeon)."]}